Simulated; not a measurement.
{"formula": "Ag2ZnAl", "space_group": "Pmm2", "property": "optical response and colour of a metal", "method": {"name": "r²SCAN", "program": "dft", "known_error": "In our tests on 21 metals, its reflectance near 633 nm missed the measured one by 4 percentage points in the median, but by 19 to 28 in copper, TiN and AuAl₂, and in an earlier test by 38 in VN."}, "notes": ["The spectrum is that of independent particles, without local fields or spin–orbit coupling. The free electrons' damping isn't calculated, but taken as 0.1 eV. The transitions between bands are smeared by 0.1 eV, and their lifetimes, which would smooth peaks and dips, are left out.", "A reflectance is a flat surface's at normal incidence, and the colour is that of its mirror reflection in daylight. They and ε are means over polarisations. The film is free-standing and has that mean ε, and the sunlight is AM1.5G. The sphere is far smaller than the wavelength, and a value for a range is a mean over photon energy.", "r²SCAN puts the filled d bands of Ag too high, so any transitions from them begin too low, in a true metal by some tenths of an eV.", "The lowest plasmon is taken as the first energy at which ε₁ rises through zero with an ε₂ under 2, or under 5 if that zero is sharp. The strongest peak of energy loss can lie far higher. Over 8 eV ε₁ often grazes zero, so the plasmon can be many eV wide, and another zero could have counted. Its energy hasn't been tested against measurement."], "caution": "The crystal's structure or ground state is in some doubt; see the notes after the results.", "values": {"unscreened_plasma_energy_of_free_electrons_eV": 7.96, "least_unscreened_plasma_energy_over_polarisations_eV": 7.22, "polarisation_of_plasmon_and_onset": "along b", "lowest_plasmon_eV": 9.04, "interband_onset_eV": null, "reflectance_percent": {"450 nm": 71, "550 nm": 75, "633 nm": 76, "650 nm": 76}, "permittivity_at_633_nm": {"ε1": -20, "ε2": 18}, "interband_ε2": {"0.5 eV": 57, "0.75 eV": 37, "1 eV": 39, "1.25 eV": 43, "1.5 eV": 27, "2 eV": 16, "3 eV": 9.7, "5 eV": 3.4}, "plasmonic_quality_−ε1/ε2_at_633_nm": 1.1, "colour_CIELAB": {"L*": 90, "a*": -1, "b*": 3, "C*": 4}, "sunlight_absorbed_by_an_opaque_piece_percent": 22, "daylight_through_a_10_nm_film_percent": 23, "width_of_hyperbolic_range_eV": 0.0, "absorption_of_a_small_sphere_in_water_um2_per_um3": {"400 to 700 nm": 13, "700 to 1350 nm": 2.7}, "mean_interband_ε2_from_800_to_2500_nm": 38}, "structure": {"cell": {"a": 3.104, "b": 3.677, "c": 5.623}, "sites": [["Ag", "1a", 0, 0, 0], ["Ag", "1d", 0.5, 0.5, 0.2831], ["Zn", "1a", 0, 0, 0.5097], ["Al", "1d", 0.5, 0.5, 0.7694]], "relaxed_in": "r²SCAN", "starting_structure": "a calculated one from the Alexandria database"}, "ground_state": {"method": "r²SCAN", "program": "dft", "energy_above_hull_meV_per_atom": 27, "magnetic_order": "none"}, "notes_on_the_results": {"notes": ["The free electrons' plasma energy is 7.96 eV (7.9 along a, 8.7 along b and 7.2 along c). The plasmon is given for light polarised along b, where the crystal conducts best. With the transitions between bands, the lowest plasmon lies at 9.04 eV, where that polarisation's ε₁ rises through zero and ε₂, with the free electrons' part, is 1.8.", "For light polarised along b, the ε₂ of the transitions between bands is already over 1 at 0.3 eV, the lowest energy that is looked at, so no onset is given. A clear window, in which it stays under 1 just above the plasmon, is looked for only where the plasmon lies under 5 eV.", "At 633 nm, by axis, ε is −30 + 14i along a, −22 + 16i along b and −6.7 + 22i along c. Depending on the polarisation, it reflects 86% along a, 80% along b and 62% along c, a contrast of 25 points by the unrounded values.", "The absorption of a small sphere of it in water has no strong, clear peak between 0.5 and 5 eV, but rises to 164 μm² per μm³ by 5 eV. The sphere's plasmon needs ε₁ near −3.5 and a small ε₂.", "The remaining notes are on the crystal's structure and ground state.", "Learned potentials relaxed some other structures of this formula and put them higher, and DFT didn't calculate them, so one may still be lower."]}, "run_times": {"this_property": ["r²SCAN single point with independent-particle optics (4 atoms, 924 k-points, 20 empty bands, k·p interpolation between the k-points): 17 min on 4 vCPUs (AMD EPYC)."]}}